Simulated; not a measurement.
{"fragment": "IrF6", "formula": "IrF6", "covered_by": "Ir*, 30 in the cell, or 19.1 a nm²", "face": "IrSi(011)", "about": "Part of a network of reactions for the thermal atomic layer deposition of IrSi on itself. The slab was cut from the crystal at rev-vdW-DF2's lattice (a = 5.556, b = 3.295, c = 6.265 Å), and is 7.4 Å thick, with its lowest 50% of atoms held and Si outermost. In rev-vdW-DF2 it had the lowest surface energy, by only 1 to 3%, of 38 endings of 9 low-index faces that aren't polar, each in its smallest cell, at chemical potentials midway between those of the film's equilibria with its two neighbouring solids. In rev-vdW-DF2's tests of this slab with Cl, CO and an adatom, a finer k-mesh than the energies' moved an energy of adsorption by up to 0.03 eV (1.6%), and more held layers by 0.07 eV (4.1%), where the percentages are of those energies' mean size.", "method": "Plane-wave PAW DFT in our DFT code. rev-vdW-DF2 made the structures and vibrations, from starts that learned potentials proposed, and r²SCAN+rVV10, optB88-vdW and RPBE are single points on those structures. optB88-vdW is close kin to rev-vdW-DF2, so their agreement shows little. RPBE has no dispersion, so it binds large fragments too weakly, to the slab and to each other. A star marks what is adsorbed. Energies are electronic, with no zero-point energy unless they say so. PET-MAD ran with D3 dispersion. The slab is Ir48Si48, with its lowest 48 atoms held, in a cell of 1.57 nm² by 27.5 Å, with a dipole correction. Its k-mesh is 2×2 shifted for structures and 2×2 shifted for energies, which are extrapolated from a Gaussian smearing of 0.2 eV. Each energy had a search for lower electronic states. rev-vdW-DF2's also tested for a magnet, and the other methods have spin only where it found one. In a bond or a structure the slab's atoms are marked (s) and the layer's (l), and z is from the slab's highest atom under the layer alone. Atoms count as bonded within 1.22 times the sum of their covalent radii plus 0.1 Å, and hollows of different stacking aren't told apart. Wavenumbers are with the slab held still, so by the reduced mass the stretch of a bond to one of its atoms is too low, by up to about half where that atom is much the lighter. The layer is held still too, so the stretch of a heavy atom's bond to one of its light atoms can be several times too low. The layer serves as the surface. Its atoms stay near their places in the lowest arrangement found in which all touch the slab, and none of the slab's moves by over about 1.8 Å. Each energy is taken against that layer alone. Whatever the equation names is added to the whole layer. Whether such a layer would form, or last at a process's temperature, isn't tested here.", "the_layer_alone_in_rev-vdW-DF2": {"copies_by_their_bonds": {"Ir to 1 Si": 10, "Ir to 1 Ir and 2 Si": 6, "no bond to the slab": 4, "Ir to 1 Ir": 2, "Ir to 1 Ir and 1 Si": 2, "Ir to 2 Ir and 1 Si": 2, "Ir to 4 Ir and 2 Si": 2, "Ir to 4 Ir and 3 Si": 2}, "contacts_of_bonding_length_between_copies": {"Ir–Ir": 92}}, "known_errors": ["Against 9 binding energies of H, O and small molecules on Ru, Rh and Ir, derived from measurements, the mean absolute error was 0.33 eV (29% of the mean size) in rev-vdW-DF2, 0.49 (43%) in r²SCAN+rVV10, 0.33 (29%) in optB88-vdW and 0.29 (25%) in RPBE. In rev-vdW-DF2, all of them were too strong. RPBE's error is mostly that of NH₃ and two alkanes, which it binds too weakly or not at all. In rev-vdW-DF2, 7 differences between them of over 0.2 eV (0.61 on average) were 25% off, and 100% had the right sign. So rev-vdW-DF2 missed our pass mark (0.2 eV and 25%, with differences under 50% off and 85% right in sign). Trends between faces are barely tested. No measured case had a halogen, a precursor or a large ligand, or was on Mo or a compound.", "In all 26 whole reactions that were checked against tabulated enthalpies (of metal halides, carbonyls and RuO₄), all four methods put the way from the gaseous precursor to the film too far uphill, by a mean 1.6 to 1.9 eV a molecule (47% to 57% of the mean size). Their spread doesn't show this error, and how it's shared among the steps is unknown.", "That check is of clean faces. Among spectators only two values were checked, water's binding among O on Ru and CO's barrier to burning among O on Rh (with 0.44 of a layer, against the measured 0.5), and the mean absolute error was 0.18 eV (20% of the mean size) in rev-vdW-DF2, 0.33 (37%) in r²SCAN+rVV10, 0.18 (21%) in optB88-vdW and 0.27 (30%) in RPBE. These are too few for a pass.", "A lower arrangement may exist. A fragment that is no step's reactant has seldom had such a start.", "Of 161 random states and tops on covered faces, a search twice as long from another seed found one lower by over 0.1 eV for 29 (18%), by 1.12 eV at most, and only a higher one for 25. It found one for 1 of the 2 that had none.", "In 14 random cases with no spin in the narrower cells, VASP's r²SCAN+rVV10 gave the saddles' heights over their two ends within 0.008 eV of this program's on average (1.0% of their mean size), and 0.04 eV at worst."], "search": "The learned potential PET-MAD relaxed 112 starts, and then 96 changes to the lowest. The starts brought the free molecule down onto the layer, and as that could bond its centre to the surface, 72 more were docked. Another learned potential relaxed the lowest again, with more starts. DFT relaxed 5 of the proposed structures.", "reaction": "IrF6(g) → IrF6*", "its_energy_eV": {"covered": {"rev-vdW-DF2": -2.42, "r²SCAN+rVV10": -3.0, "optB88-vdW": -2.57, "RPBE": -0.97, "range": "2.03 eV, 91% of their mean size (0.58 eV without RPBE)", "signs": "agree"}, "clean": {"rev-vdW-DF2": -4.36, "r²SCAN+rVV10": -4.87, "optB88-vdW": -4.59, "RPBE": -3.42}}, "rise_from_the_clean_face_eV": {"rev-vdW-DF2": 1.94, "r²SCAN+rVV10": 1.87, "optB88-vdW": 2.02, "RPBE": 2.46, "range": "0.59 eV, 28% of their mean size (0.15 eV without RPBE)", "signs": "agree"}, "in_rev-vdW-DF2": {"bonded": "Ir to 1 Ir; F to 1 Ir (×4)", "bonded_on_the_clean_face": "F to 1 Si (×2)", "bonds_to_the_slab_Å": {"Ir1–Ir(l)": [2.75], "F2–Ir(l)": [2.14], "F3–Ir(l)": [2.34], "F5–Ir(l)": [2.07], "F6–Ir(l)": [2.11]}, "own_bonds_Å": {"Ir1–F2": 2.04, "Ir1–F3": 2.0, "Ir1–F4": 1.89, "Ir1–F5": 2.17, "Ir1–F6": 2.13, "Ir1–F7": 1.89}, "bader_charge_e": -1.46, "bader_charges_e": {"Ir1": 1.81, "F2": -0.56, "F3": -0.58, "F4": -0.48, "F5": -0.57, "F6": -0.59, "F7": -0.48}, "work_function_eV": {"the_layer_alone": 5.57, "with_it": 6.58}, "wavenumbers_cm-1": "47 63 84 92 112 134 167 185 202 236 246 263 291 307 324 428 434 465 474 596 618", "structure_Å": "Ir1 0.00 0.00 4.44; F2 -1.76 -1.02 4.42; F3 1.71 1.01 4.25; F4 -0.25 0.99 6.03; F5 -1.14 1.80 4.03; F6 0.49 -1.72 3.28; F7 0.91 -1.28 5.49; Ir(l) -0.52 0.62 1.81; Ir(l) -2.44 -1.41 2.43; Ir(l) 1.86 2.04 2.16; Ir(l) -0.51 3.18 2.61; Ir(l) -0.15 -2.07 1.30"}, "notes": ["IrF6* is bound differently on the clean face (F to 1 Si (×2)), so the two faces' values are of unlike states."], "doubts": ["Some of these results are doubtful; see the notes after them."], "notes_on_the_results": {"doubts": ["On PET-MAD 21 of 112 starts of IrF6* on the clean face broke up, so it may split as it lands. Its state is only the lowest that stayed whole."]}, "run_times": ["a search for a fragment's layers with the learned potential PET-MAD (132 atoms): 4,849 s on 16 vCPUs (AMD EPYC).", "anneals by molecular dynamics, and relaxations with a learned potential, and not DFT (126 atoms): 136 s on one shared H100.", "relaxations with a learned potential, and not DFT, 2 runs (126 to 133 atoms): 2 to 12 s each on one shared H100.", "rev-vdW-DF2 relaxation of a slab in our DFT code, 10 runs (126 to 133 atoms): 430 to 928 s each on 16 vCPUs (AMD EPYC, Intel Xeon).", "rev-vdW-DF2 single point on a slab in our DFT code, with a search for lower electronic states, 5 runs (126 to 133 atoms): 56 to 2,426 s each on 16 vCPUs (AMD EPYC, Intel Xeon).", "a search for a fragment's poses with the learned potential PET-MAD (133 atoms): 1,391 s on 16 vCPUs (AMD EPYC).", "r²SCAN+rVV10 single point on a slab in our DFT code, with a search for lower electronic states, 2 runs (126 to 133 atoms): 240 to 851 s each on 16 vCPUs (AMD EPYC, Intel Xeon).", "optB88-vdW single point on a slab in our DFT code, with a search for lower electronic states, 2 runs (126 to 133 atoms): 52 to 64 s each on 16 vCPUs (AMD EPYC).", "RPBE single point on a slab in our DFT code, with a search for lower electronic states, 2 runs (126 to 133 atoms): 51 to 150 s each on 16 vCPUs (AMD EPYC, Intel Xeon).", "rev-vdW-DF2 force constants of an adsorbate by finite differences in our DFT code, 2 runs (133 atoms): 780 to 1,506 s each on 16 vCPUs (AMD EPYC, Intel Xeon)."]}